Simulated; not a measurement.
{"formula": "VCoSb", "space_group": "F-43m", "property": "orbital make-up of the electronic states", "method": {"name": "r²SCAN, with Löwdin's projections of the states", "program": "our DFT code", "known_error": "In our tests on 61 crystals, our DFT code and VASP agreed within 0.05 eV on a centre and 1 point on a share nine times in ten, but another choice of orbitals often changes a share by 10 to 60% of itself, and typically moves a centre by 0.1 eV, or by 0.3 for an early metal's d and 0.7 for a metal's p."}, "notes": ["Our DFT code projects the states on free atoms' orbitals, made orthogonal by Löwdin's method, and our own script averages over energy, so counts and shares are approximate.", "A shell's centre is the mean energy of the middle 80% of its filled states, over all its element's atoms, and its marks are the means around their 10% and 90% points. Its count includes its share of the bonds, so a formally empty shell has one too.", "Energies are from the Fermi level, and states are counted down to −12 eV, or −17 for V 3d, Sb 5s and Sb 5p. A shell may have gaps between its marks, so its centre is a mean and needn't be a level. Weight in a distant band can pull a mark far out, and the centre too.", "Densities of states are of both spins, and are converged to about 5%, except beside narrow peaks and in dips. Those at the Fermi level are averaged over about 0.1 eV, so beside a steep edge they take in its tail.", "The rest of the states lies in shells that aren't named, such as most elements' outer s, or in no orbital, as between the atoms. Most metals' empty p shells aren't projected on, so their neighbours' counts and shares take in part of that weight.", "These states are calculated without spin–orbit coupling, which would split Sb 5p.", "The remaining notes are on the crystal's structure and ground state.", "r²SCAN puts the magnetic metals Cr, Fe and Co too low in energy beside many of their compounds, so one that has been made can seem unstable, most of all where that element is among its competing phases.", "r²SCAN can give a metal moments that are too large, or that the real one lacks, and can choose the wrong order.", "r²SCAN's large moments on V made several metals' volumes over 5% too large in our tests."], "structure": {"cell": {"a": 5.812}, "sites": [["V", "4a", 0, 0, 0], ["Co", "4c", 0.25, 0.25, 0.25], ["Sb", "4b", 0.5, 0.5, 0.5]], "relaxed_in": "r²SCAN", "starting_structure": "a calculated one from the Materials Project"}, "values": {"filled_shells": {"V 3d": {"electrons_per_atom": 3.9, "centre_eV": -2.11, "lower_mark_eV": -4.7, "upper_mark_eV": -0.3}, "Co 3d": {"electrons_per_atom": 8.0, "centre_eV": -2.53, "lower_mark_eV": -4.2, "upper_mark_eV": -1.4}, "Sb 5s": {"electrons_per_atom": 1.6, "centre_eV": -10.83, "lower_mark_eV": -11.8, "upper_mark_eV": -7.5}, "Sb 5p": {"electrons_per_atom": 3.8, "centre_eV": -4.4, "lower_mark_eV": -6.2, "upper_mark_eV": -1.8}}, "states_at_the_fermi_level_per_eV_per_atom": 0.96, "mean_states_per_eV_per_atom_in_ranges_from_the_fermi_level": {"−1.5 to 0 eV": 0.54, "−0.3 to 0 eV": 0.75, "0 to 0.3 eV": 1.3, "0 to 1.5 eV": 1.12}, "shares_at_the_fermi_level_percent": {"V 3d": 60, "Co 3d": 35, "Sb 5p": 3, "the rest": 1}, "states_at_the_fermi_level_per_eV_per_atom_of_its_element": {"V 3d": 1.73, "Co 3d": 1.01, "Sb 5s": 0.012, "Sb 5p": 0.097}}, "ground_state": {"method": "r²SCAN", "program": "our DFT code", "energy_above_hull_meV_per_atom": 53, "magnetic_order": "ferrimagnetic"}, "notes_on_the_results": {"notes": ["Within 1.5 eV of the Fermi level the density of states, per eV and atom and averaged over about 0.1 eV, is highest (1.79) at +1.35 eV. Within 1.5 eV of the Fermi level it is lowest (0.15) at −0.70 eV."]}, "run_times": {"this_property": ["Our DFT code, r²SCAN single point with density of states (3 atoms, 11×11×11 k-mesh, 20×20×20 k-mesh for the density of states, spin-polarised): 22 s on 4 vCPUs (AMD EPYC)."]}}